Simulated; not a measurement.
{"material": "amorphous Al₅₃Ca₂₉Si₁₈ oxide", "family": "silicate glasses and oxynitrides", "design": {"base": "Al", "second": "Si", "second_percent": 18, "third": "Ca", "third_percent": 29, "fourth": null, "fourth_percent": 0, "nitrogen": 0}, "nominal_atomic_percent": {"Al": 21.68, "Ca": 11.86, "O": 59.1, "Si": 7.36}, "method": "One cell of this glass, which learned potentials quenched from the melt and DFT then relaxed. One cell's values scatter about the glass's. Springs kept the hot anions from pairing. So fast a quench leaves more disorder than a real glass has, and the composition may really crystallise or unmix. VASP then calculated the cells in r²SCAN+rVV10 at one k-point, without spin. A cell counts as relaxed if no force is over 0.15 eV/Å. A learned potential proposes how the ions follow a strain or a field, and directions in which it slides are pinned. That can leave one cell's modulus a fifth too high. The moduli are Voigt's averages, an upper bound. Neighbours are counted within 1.32 times the cation's usual distance to its three nearest anions, and their means are over the cations. The mean bond length averages each kind of bond's median. The formation energy is from the elements' crystals and molecules, whose runs had their own cutoff and k-meshes, with no correction. The electrons' responses are plain r²SCAN's. The spectrum is of independent electrons on a finer mesh, with the empty bands raised by HSE06's shift. Tauc's line is fitted where α is 30,000 to 200,000 per cm, and no gap is given where it ends well below the cells' lowest transitions. The index is at 633 nm, from ε∞ in a finite field, with that spectrum's dispersion.", "check_against_measurements": {"summary": "Against measurements on dense films and bulk glasses of oxides and oxynitrides, this method's mean error, and its root-mean-square error in a change, were: density 1% low and 5% (45 cases); Young's modulus 18% low and 21% (29 cases); index 1% high and 3% (34 cases); dielectric constant κ 3% low and 37% (76 cases); Tauc gap 13% low and 23% (31 cases, and 1 with no value). Over amorphous materials of all sorts, they were 1% high and 2% for 50 bond lengths, and 1% high and 13% for 53 coordination numbers. No formation energy or thermal conductivity was compared.", "properties": {"density": {"bar": "met", "least_change_taken_as_resolved": "12%"}, "Young's modulus": {"bar": "missed, with an error in a change of 21% (23% among films), against a bar of 11% and 64% for predicting no change", "least_change_taken_as_resolved": "26%"}, "refractive index": {"bar": "missed, with an error in a change of 4.1% among films, against a bar of 3.5% and 19% for predicting no change", "least_change_taken_as_resolved": "7%"}, "dielectric constant κ": {"bar": "missed, with an error in a change of 37% (45% among films), against a bar of 15% and 90% for predicting no change", "least_change_taken_as_resolved": "45%"}, "Tauc gap": {"bar": "missed, with an error in a change of 23%, against a bar of 9% and 39% for predicting no change", "least_change_taken_as_resolved": "26%"}, "mean bond length": {"bar": "missed, with an error in a change of 2.7% among films, against a bar of 2% and 22% for predicting no change", "least_change_taken_as_resolved": "4%"}, "mean coordination number": {"bar": "missed, with an error in a change of 13% (15% among films), against a bar of 10% and 69% for predicting no change", "least_change_taken_as_resolved": "17%"}}}, "atoms_in_the_cell": {"Al": 22, "Ca": 12, "O": 59, "Si": 7}, "density_g_per_cm3": 2.848, "youngs_modulus_gpa": 88.426, "mean_coordination": 4.707, "mean_bond_length_angstrom": 1.992, "formation_energy_ev_per_atom": -3.266, "static_dielectric_constant": 7.918, "refractive_index": 1.639, "tauc_gap_ev": 5.946, "bulk_modulus_gpa": 73.818, "shear_modulus_gpa": 34.001, "electronic_dielectric_constant": 2.644, "hse06_gap_between_levels_at_gamma_ev": 4.981, "failures": [], "structure_from_the_learned_potential": {"cubic_cell_side_angstrom": 10.907, "positions_angstrom": {"Al": [[2.658, 1.202, 1.472], [8.784, 6.843, 4.517], [8.696, 0.47, 10.732], [6.757, 6.012, 0.62], [5.518, 6.816, 9.047], [3.176, 10.806, 6.319], [0.387, 0.886, 7.275], [3.156, 7.887, 7.03], [6.705, 9.648, 9.041], [2.029, 9.409, 9.089], [10.274, 3.027, 2.893], [8.845, 1.913, 5.17], [3.644, 2.891, 5.906], [2.854, 5.624, 9.084], [8.82, 4.561, 6.455], [4.181, 8.694, 4.177], [8.337, 3.244, 0.33], [0.526, 8.066, 4.802], [1.035, 0.349, 4.173], [5.129, 1.2, 8.186], [0.928, 7.234, 10.409], [0.251, 0.014, 10.405]], "Ca": [[5.311, 2.573, 0.184], [8.191, 1.516, 8.106], [6.409, 6.972, 6.327], [5.598, 0.584, 3.611], [1.606, 9.147, 1.92], [9.198, 10.546, 3.117], [0.366, 3.001, 10.327], [10.903, 6.805, 7.422], [2.758, 5.92, 4.641], [9.232, 8.431, 0.259], [7.182, 4.364, 3.345], [3.806, 6.422, 1.479]], "O": [[4.121, 4.863, 3.168], [10.355, 6.598, 9.669], [0.813, 6.694, 3.731], [3.222, 2.865, 1.662], [1.45, 1.118, 0.217], [4.273, 0.416, 1.218], [7.49, 1.747, 10.789], [7.087, 4.326, 0.915], [6.199, 5.404, 8.211], [1.469, 5.022, 8.159], [7.746, 0.838, 4.298], [0.906, 10.712, 8.619], [4.317, 0.894, 9.682], [5.722, 9.687, 10.493], [7.398, 7.907, 4.379], [0.345, 4.476, 2.449], [2.123, 0.295, 2.829], [5.675, 2.747, 2.557], [9.881, 10.634, 0.892], [9.948, 1.229, 9.703], [3.959, 10.262, 4.901], [6.385, 0.059, 7.923], [8.278, 9.991, 9.721], [4.768, 4.069, 6.515], [1.647, 7.73, 8.71], [0.776, 2.54, 7.837], [3.124, 7.884, 3.048], [5.553, 9.129, 3.137], [0.251, 7.048, 1.256], [3.858, 2.384, 4.268], [5.278, 6.41, 10.709], [1.721, 7.631, 6.016], [10.697, 1.494, 3.738], [6.402, 8.104, 8.298], [9.176, 4.151, 9.943], [3.1, 9.556, 10.511], [3.928, 6.776, 8.203], [1.543, 0.462, 5.9], [7.977, 6.546, 10.402], [7.914, 5.555, 5.322], [3.983, 4.235, 9.137], [0.373, 9.588, 3.948], [9.664, 2.715, 1.285], [3.941, 1.414, 6.881], [9.916, 7.65, 5.54], [4.31, 7.586, 5.604], [0.652, 9.082, 10.59], [6.454, 6.74, 2.198], [2.28, 6.093, 10.675], [2.148, 3.808, 5.891], [3.17, 9.581, 7.595], [9.27, 6.223, 2.944], [9.015, 3.351, 4.051], [8.152, 2.98, 6.489], [9.769, 0.943, 6.443], [8.803, 5.709, 7.863], [7.974, 8.961, 2.03], [5.959, 2.729, 8.509], [10.605, 4.585, 6.344]], "Si": [[10.845, 6.04, 2.526], [1.002, 3.927, 7.036], [4.185, 3.266, 2.931], [6.848, 8.205, 2.868], [9.013, 5.7, 9.459], [4.383, 10.517, 10.705], [5.231, 4.124, 8.071]]}}, "structure_relaxed_by_dft": {"cubic_cell_side_angstrom": 10.89, "positions_angstrom": {"Al": [[2.656, 1.208, 1.467], [8.768, 6.829, 4.503], [8.677, 0.464, 10.725], [6.734, 6.006, 0.625], [5.51, 6.801, 9.036], [3.171, 10.793, 6.316], [0.383, 0.884, 7.257], [3.145, 7.872, 7.037], [6.711, 9.627, 9.031], [2.025, 9.402, 9.079], [10.257, 3.015, 2.885], [8.807, 1.914, 5.166], [3.645, 2.885, 5.892], [2.855, 5.597, 9.074], [8.796, 4.556, 6.448], [4.169, 8.682, 4.177], [8.318, 3.238, 0.327], [0.532, 8.049, 4.79], [1.043, 0.345, 4.161], [5.121, 1.194, 8.176], [0.931, 7.226, 10.382], [0.248, 0.021, 10.386]], "Ca": [[5.298, 2.585, 0.17], [8.182, 1.51, 8.096], [6.398, 6.962, 6.318], [5.585, 0.579, 3.582], [1.611, 9.134, 1.912], [9.18, 10.534, 3.12], [0.367, 3.001, 10.31], [10.884, 6.795, 7.407], [2.765, 5.918, 4.643], [9.23, 8.415, 0.273], [7.167, 4.362, 3.331], [3.774, 6.413, 1.48]], "O": [[4.116, 4.863, 3.166], [10.331, 6.6, 9.654], [0.811, 6.664, 3.735], [3.221, 2.872, 1.645], [1.453, 1.121, 0.21], [4.275, 0.424, 1.224], [7.467, 1.738, 10.78], [7.068, 4.321, 0.904], [6.202, 5.39, 8.215], [1.465, 5.015, 8.146], [7.721, 0.839, 4.279], [0.908, 10.709, 8.605], [4.303, 0.887, 9.666], [5.739, 9.681, 10.494], [7.388, 7.902, 4.373], [0.348, 4.459, 2.427], [2.13, 0.29, 2.819], [5.673, 2.745, 2.547], [9.875, 10.613, 0.895], [9.926, 1.235, 9.695], [3.948, 10.248, 4.896], [6.381, 0.057, 7.919], [8.287, 9.964, 9.704], [4.776, 4.06, 6.495], [1.652, 7.721, 8.685], [0.77, 2.532, 7.824], [3.102, 7.868, 3.06], [5.529, 9.111, 3.123], [0.261, 7.042, 1.253], [3.843, 2.375, 4.253], [5.254, 6.399, 10.697], [1.719, 7.621, 6.009], [10.693, 1.49, 3.722], [6.393, 8.088, 8.29], [9.157, 4.151, 9.929], [3.11, 9.523, 10.503], [3.925, 6.748, 8.189], [1.538, 0.458, 5.889], [7.954, 6.545, 10.391], [7.895, 5.543, 5.307], [3.982, 4.213, 9.124], [0.377, 9.57, 3.937], [9.643, 2.706, 1.279], [3.932, 1.416, 6.876], [9.903, 7.632, 5.526], [4.302, 7.577, 5.605], [0.66, 9.073, 10.562], [6.442, 6.723, 2.205], [2.271, 6.077, 10.656], [2.149, 3.801, 5.879], [3.173, 9.57, 7.592], [9.254, 6.216, 2.924], [8.995, 3.343, 4.041], [8.116, 2.978, 6.483], [9.743, 0.944, 6.43], [8.785, 5.712, 7.845], [7.959, 8.956, 2.022], [5.958, 2.716, 8.505], [10.577, 4.572, 6.332]], "Si": [[10.835, 6.025, 2.516], [0.998, 3.919, 7.022], [4.18, 3.265, 2.923], [6.832, 8.196, 2.862], [8.988, 5.7, 9.444], [4.388, 10.497, 10.697], [5.235, 4.11, 8.056]]}}, "run_times": ["melt and quench on the learned potential PET-MAD-S 1.6 (with VASP's single points, to correct its pressure), 6 runs (100 to 103 atoms): 5,987 to 9,969 s each on 4 vCPUs (AMD EPYC).", "r²SCAN+rVV10 relaxation in VASP, 6 runs (100 to 103 atoms): 348 to 659 s each on 16 vCPUs (AMD EPYC, Intel Xeon).", "r²SCAN response to a field in VASP, 4 runs (100 to 103 atoms): 1,332 to 3,931 s each on 16 vCPUs (AMD EPYC).", "r²SCAN+rVV10 force constants in VASP, 4 runs (100 to 103 atoms): 537 to 969 s each on 16 vCPUs (AMD EPYC).", "r²SCAN+rVV10 elastic constants in VASP, 5 runs (100 to 103 atoms): 843 to 1,087 s each on 16 vCPUs (AMD EPYC, Intel Xeon).", "HSE06 levels in VASP, 4 runs (100 to 103 atoms): 160 to 256 s each on 16 vCPUs (AMD EPYC).", "r²SCAN optical spectrum in VASP, 4 runs (100 to 103 atoms): 427 to 1,326 s each on 16 vCPUs (AMD EPYC, Intel Xeon).", "r²SCAN+rVV10 elastic constants in VASP, with no result: 729 s on 16 vCPUs (Intel Xeon)."]}